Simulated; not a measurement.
{"formula": "YCrO4", "space_group": "I4_122", "property": "piezoelectric response", "method": {"name": "r²SCAN+U (U = 1 eV on Cr), from the Berry phases and stresses of strained cells, the Born charges and the vibrations at Γ, at 0 K, with those charges from Berry phases, and with the electronic permittivity in HSE06, in its magnetic order", "program": "dft", "known_error": "In our tests of r²SCAN on three crystals like wurtzite, d₃₃ was 2 to 20% from the measured one, and a soft crystal's coefficients, or those whose electrons' and atoms' parts largely cancel, can be much further off; none of those tests was on a magnet."}, "notes": ["Perturbation theory here doesn't take r²SCAN with spin, so the electronic permittivity, on which k² and g rest in part, is HSE06's. In our tests HSE06's electronic permittivity was 5% below the measured one in MnO, and 7 to 25% below PBEsol+U's in four oxides.", "The coefficients are the independent ones of one domain, in Voigt's notation, with x along a and y in the plane of a and b. e is for a held strain, and d for a free crystal.", "The remaining notes are on the crystal's structure and ground state.", "r²SCAN+U can choose the wrong magnetic order, or give one to a crystal that really has none.", "With a U, an order of the d orbitals can distort a crystal far more than it really does."], "structure": {"cell": {"a": 7.114, "c": 6.245}, "sites": [["Y", "4a", 0, 0, 0], ["Cr", "4b", 0, 0, 0.5], ["O", "16g", 0.0049, 0.6828, 0.9237]], "relaxed_in": "r²SCAN+U (U = 1 eV on Cr)", "starting_structure": "a measured one from the Crystallography Open Database"}, "values": {"largest_longitudinal_e_C_per_m2": 0.0, "largest_longitudinal_d_pC_per_N": 0.0, "largest_shear_d_pC_per_N": 2.7, "size_of_hydrostatic_d_pC_per_N": 0.0, "largest_longitudinal_g_mV_m_per_N": 0.0, "largest_thickness_coupling_k2_percent": 0.0, "largest_shear_thickness_coupling_k2_percent": 0.1, "largest_clamped_film_e31f_C_per_m2": 0.15, "largest_harvesting_figure_GPa": 0.3, "e_C_per_m2": {"e14": -0.14}, "d_pC_per_N": {"d14": -2.7}, "elastic_constants_GPa": {"C11": 229, "C12": 63.4, "C13": 90.7, "C33": 320, "C44": 50.9, "C66": 16.5}}, "ground_state": {"method": "r²SCAN+U", "program": "dft", "energy_above_hull_meV_per_atom": 0, "magnetic_order": "ferromagnetic"}, "notes_on_the_results": {"notes": ["Its symmetry allows a shear response alone, and no longitudinal one. Of e₁₄, 0.00 comes from the electrons with the atoms held, and −0.14 from the atoms' shifts, to which the vibration at 763 cm⁻¹ (74% O and 26% Cr, by kinetic energy) gives −0.37.", "A plate's most nearly longitudinal thickness vibration has a coupling k² of under 0.1%, however the plate is cut. A shear thickness vibration's k² is up to 0.1%, with the normal along (x, y, z) = (0.85, 0.00, 0.53). Its motion is along (x, y, z) = (0.00, 1.00, 0.00), with an e of 0.06 C/m² in size and a stiffness at zero field of 26.3 GPa. The static permittivity along that normal is 13.1.", "In a film that its substrate holds in the plane, the transverse coefficient e₃₁,f, which is the charge on its faces for a stretch in the plane, is up to 0.15 C/m² in size, with the film's normal along (x, y, z) = (0.31, 0.93, 0.21). With that normal, e₃₁,f is −0.15 C/m² for a stretch along (x, y, z) = (0.75, −0.10, −0.65), against +0.11 for one across that. Of the −0.15, 0.00 comes from the electrons with the atoms held, and −0.15 from the atoms' shifts, to which the vibration at 763 cm⁻¹ (74% O and 26% Cr, by kinetic energy) gives −0.40. The harvesting figure e₃₁,f²/ε is up to 0.3 GPa, with the normal along (x, y, z) = (0.29, 0.94, 0.17), where the film's relative permittivity is 10.3.", "The largest shear coefficient of any cut is 2.7 pC/N in size, with the field along any direction normal to c, and the shear in the plane normal to the field. The crystal isn't polar, so an equal pressure on all sides gives no polarisation.", "For comparison, the crystal was relaxed again and calculated wholly in PBEsol, with a U of 2.8 eV on Cr. Its volume there is 1.2% smaller. That gives a largest longitudinal e of 0.00 C/m² and d of 0.0 pC/N. That relaxation, and any run in PBEsol with phonons or Berry phases, count in this record's times, but not in its values.", "The remaining notes are on the crystal's structure and ground state.", "The crystal's structure is within 0.1 Å of space group I4_1/amd.", "The crystal's relaxation began in space group I4_1/amd with 12 atoms in the primitive cell, and didn't keep that symmetry.", "In our tests on oxides of tetravalent or pentavalent Cr, so narrow a gap in r²SCAN with a U was typically a quarter of HSE06's. So it may be several times too narrow, though the only one that we could set against measurement was too wide."]}, "run_times": {"this_property": ["r²SCAN+U finite-difference Γ-point phonons with their ground state (12 atoms, 256 k-points, spin-polarised): 5.9 min on 16 vCPUs (AMD EPYC).", "r²SCAN+U single point with Berry-phase polarisation (12 atoms, 7×7×7 k-mesh, spin-polarised): 90 s on 4 vCPUs (AMD EPYC).", "r²SCAN+U single point with Berry-phase polarisation, 15 runs (12 atoms, spin-polarised): from 43 s (8×8×8 k-mesh) to 92 s (7×7×7 k-mesh) on 16 vCPUs (AMD EPYC), summing to 18 min.", "HSE06 single point (12 atoms, 45 k-points, spin-polarised): 4.8 min on 16 vCPUs (AMD EPYC).", "HSE06 DFPT permittivity and Born charges with their ground state (12 atoms, 45 k-points, spin-polarised): 15 min on 32 vCPUs (AMD EPYC).", "PBEsol+U single point, 5 runs (12 atoms, spin-polarised): from 6 s (32 k-points, light settings) to 27 s (256 k-points) on 4 vCPUs (AMD EPYC), summing to 62 s.", "PBEsol+U search for the lowest filling of the orbitals, 2 runs (12 atoms, 3×3×3 k-mesh, spin-polarised, light settings): 5 to 52 s each on 4 vCPUs (AMD EPYC).", "PBEsol+U relaxation (12 atoms, 5×5×5 k-mesh, spin-polarised, 8 steps): 99 s on 4 vCPUs (AMD EPYC).", "PBEsol+U relaxation (12 atoms, 256 k-points, spin-polarised, 2 steps): 16 s on 16 vCPUs (AMD EPYC).", "PBEsol+U single point with band energies (12 atoms, 256 k-points, bands at 97 k-points, spin-polarised): 17 s on 16 vCPUs (AMD EPYC).", "PBEsol+U single point with band energies, 2 runs (12 atoms, 256 k-points, spin-polarised): 30 s (bands at 10 k-points) and 38 s (bands at 40 k-points) on 4 vCPUs (AMD EPYC).", "PBEsol+U DFPT Γ-point phonons, permittivity and Born charges with their ground state (12 atoms, 256 k-points, 256-point k-mesh for the field's response in a reduced basis, spin-polarised): 6.3 min on 16 vCPUs (AMD EPYC).", "PBEsol+U single point with Berry-phase polarisation, 5 runs (12 atoms, 8×8×8 k-mesh, spin-polarised): 32 to 53 s each on 16 vCPUs (AMD EPYC), summing to 4.0 min.", "Together these used 19 vCPU-hours."]}}